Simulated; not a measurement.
{"formula": "GeO2", "space_group": "I4/m", "property": "orbital make-up of the electronic states", "method": {"name": "r²SCAN, with Löwdin's projections of the states", "program": "our DFT code", "known_error": "In our tests on 61 crystals, our DFT code and VASP agreed within 0.05 eV on a centre and 1 point on a share nine times in ten, but another choice of orbitals often changes a share by 10 to 60% of itself, and typically moves a centre by 0.1 eV, or by 0.3 for an early metal's d and 0.7 for a metal's p."}, "notes": ["Our DFT code projects the states on free atoms' orbitals, made orthogonal by Löwdin's method, and our own script averages over energy, so counts and shares are approximate.", "A shell's centre is the mean energy of the middle 80% of its filled states, over all its element's atoms, and its marks are the means around their 10% and 90% points. Its count includes its share of the bonds, so a formally empty shell has one too.", "What a shell has below the lowest energy that is counted, as in the 2s bands of N, O and F, is left out, so its count can be short.", "Energies are from the valence-band top, and states are counted down to −12 eV, or −17 for Ge 4s. A shell may have gaps between its marks, so its centre is a mean and needn't be a level. Weight in a distant band can pull a mark far out, and the centre too.", "The shares of the highest filled and the lowest empty state are means over any states that are degenerate with them. Those within 0.3 eV can differ, since a flatter band nearby can outweigh that state.", "The rest of the states lies in shells that aren't named, such as most elements' outer s, or in no orbital, as between the atoms.", "The remaining notes are on the crystal's structure and ground state.", "The gap in r²SCAN is typically 20 to 30% too narrow, by our tests."], "values": {"filled_shells": {"Ge 4s": {"electrons_per_atom": 0.6, "centre_eV": -7.6, "lower_mark_eV": -8.8, "upper_mark_eV": -4.6}, "Ge 4p": {"electrons_per_atom": 0.9, "centre_eV": -4.4, "lower_mark_eV": -6.4, "upper_mark_eV": -2.2}, "O 2p": {"electrons_per_atom": 5.0, "centre_eV": -2.59, "lower_mark_eV": -6.6, "upper_mark_eV": -0.4}}, "shares_within_0.3_eV_of_the_valence_band_top_percent": {"O 2p": 98, "the rest": 2}, "shares_within_0.3_eV_of_the_conduction_band_bottom_percent": {"Ge 4s": 55, "O 2p": 16, "Ge 4p": 2, "the rest": 27}, "shares_of_the_highest_filled_state_percent": {"O 2p": 99, "the rest": 1}, "shares_of_the_lowest_empty_state_percent": {"Ge 4s": 58, "O 2p": 13, "Ge 4p": 1, "the rest": 28}}, "structure": {"cell": {"a": 9.753, "c": 2.864}, "sites": [["Ge", "8h", 0.1493, 0.331, 0], ["O", "8h", 0.0422, 0.6617, 0], ["O", "8h", 0.2949, 0.6543, 0]], "relaxed_in": "r²SCAN", "starting_structure": "a calculated one from the Open Quantum Materials Database"}, "ground_state": {"method": "r²SCAN", "program": "our DFT code", "energy_above_hull_meV_per_atom": 67, "magnetic_order": "none"}, "notes_on_the_results": {"notes": ["The remaining notes are on the crystal's structure and ground state.", "The crystal lies 67 meV per atom above another structure of this formula, one from the Materials Project in space group P4_2/mnm."]}, "run_times": {"this_property": ["Our DFT code, r²SCAN single point with density of states (12 atoms, 9×9×9 k-mesh, 20×20×20 k-mesh for the density of states): 49 s on 16 vCPUs (Intel Xeon)."]}}